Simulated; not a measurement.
{"what": "Modifying a surface, as before an etch: OH replaced by Br, on hydroxylated monoclinic ZrO₂(001), with 7.5 bridging OH per nm²", "coverage": "2 exchanges in the cell, which is 1.9 per nm², or 1/2 for each (1×1) cell of the unreconstructed face", "series": "The coverage changes, through 1, 2, 4, 6 and 8 in the cell.", "method": "Plane-wave PAW DFT in our DFT code, with a smooth cutoff centred on 570 eV, a Γ-centred 2×2 mesh, a dipole correction, and Gaussian smearing of 0.02 eV, extrapolated to zero. Slabs and gases were relaxed in r²SCAN+rVV10. RPBE, rev-vdW-DF2 and HSE06 are single points on the r²SCAN+rVV10 structures and lattice, and of those only rev-vdW-DF2 has dispersion. The cell keeps the untreated lattice, so a modified layer can be strained. Energies have no zero-point, thermal or spin–orbit terms, and none is a barrier. Each slab's energy had a search for lower electronic states, spin-polarised ones included (a lighter one in HSE06). Each gas is the lowest of a few shapes, in each functional's own lowest spin, which needn't be the measured ground state.", "starting_surface": "Zr₃₂H₁₆O₇₂, over 107.3 Å². The slab was cut from the bulk crystal, with 4 trilayers, of which the lowest is held. Water was split on it, at places that were sought with the learned potential PET-MAD and ranked in r²SCAN+rVV10. Its back has the same ending, which is held too.", "search": "Basin hopping with short anneals, on the learned potentials PET-MAD-XS and PET-MAD-S (1.6), which have no spin, tried 6,318 structures, with the added atoms on the surface, in its bonds and beneath it. The lowest structures on like materials and with other added elements were also tried here, first on a learned potential. The surface's own atoms could move, but none was added or lost beyond the exchange, which fixes only the net composition. A structure didn't count if a molecule had come off (but for a hydride that hydrogen bonds hold), if two like added atoms had bonded, if one lay among the held atoms, or if it stood over 6 Å above the starting top. DFT calculated 17 of them and relaxed 17, with PET-MAD-S choosing the optimiser's steps. The lowest in this cell needn't be the real surface's form, nor one that it can reach.", "known_errors": "This surface's values haven't been checked against measurements. On elemental metals, r²SCAN+rVV10 overbound 14 measured adatoms by a mean 12% of their bonds (0.41 eV), and RPBE erred by 5%. Against nine measured enthalpies of reactions among main-group gases, the bare electronic energies were off by a mean 2% (0.16 eV) in r²SCAN+rVV10, 8% in RPBE, 5% in rev-vdW-DF2 and 2% in HSE06. Against four of tungsten's fluorides, which also lack spin–orbit coupling, r²SCAN+rVV10 overbound by a mean 7% (0.9 eV). Removal energies haven't been checked against measurements, and aren't etch rates. They can jump by several eV between coverages, with how well the hole heals. Of about 1,600 whose remaining atoms another calculation also reached, a fifth were over 10% lower with the rest in its lowest known form. RPBE's removal energies can be far below the others'. In one test each on Si, TiN and HfO₂, relaxing the slabs in RPBE at its own volume raised them by 1, 5 and 19% (up to 0.65 eV), which closed under a fifth of that difference. A second search, twice as hard and from another seed, ended over 0.05 eV a cell above or below the first in 3 of 78 plain overlayers, and in 33 of 76 rebuilt layers. Those 33 differed by a median 3% of the mean reaction energy (0.04 eV), and four by over 10%. On the same structures and one k-point, VASP differed from our DFT code by a mean 0.7% in both 173 reaction energies (0.01 eV) and 100 removal energies (0.03 eV).", "lowest_structure_in_r²SCAN+rVV10": "The added atoms lie on the surface, and break none of its back bonds.", "reaction_energies_eV (negative is downhill)": [{"reaction": "OH(surface) + HBr(g) → Br(surface) + H₂O(g)", "mean_from_the_starting_surface": {"r²SCAN+rVV10": -0.04, "RPBE": -0.09, "rev-vdW-DF2": -0.03, "HSE06": -0.03}, "methods_on_its_sign": "too near zero to tell", "mean_from_1_to_2_in_the_cell": {"r²SCAN+rVV10": -0.1, "RPBE": -0.26, "rev-vdW-DF2": -0.11, "HSE06": -0.1}}, {"reaction": "OH(surface) + 1/2 Br₂(g) → Br(surface) + 1/2 O₂(g) + 1/2 H₂(g)", "mean_from_the_starting_surface": {"r²SCAN+rVV10": 1.92, "RPBE": 1.8, "rev-vdW-DF2": 1.95, "HSE06": 2.04}, "methods_on_its_sign": "they agree"}], "the_modified_layer": {"about": "All in r²SCAN+rVV10, as means over each group. For the surface's own atoms, two numbers are the values before and after the modification. Bonds are judged by distance. A back bond joins two of the starting surface's atoms, other than H and terminal groups, and counts as broken once it's 25% longer or another atom has gone into it. ICOHP (more negative for a stronger covalent bond, and not a bond energy) and the bond order ICOBI come from our DFT code's own, still provisional projection, and compare only between bonds of the same elements. Bader's charges are left out where their basins are in doubt. Löwdin's depend on the projection, and show only trends.", "added_atoms": [{"atoms": "1 Br, bonded to 2 Zr", "height_over_those_Å": 2.28, "Bader_charge_e": -0.66, "Löwdin_charge_e": -0.35, "Br–Zr": {"length_Å": 2.899, "range_Å": [2.69, 3.1], "ICOHP_eV": -2.3, "ICOBI": 0.43}}, {"atoms": "1 Br, bonded to 1 Zr", "height_over_those_Å": 2.35, "Bader_charge_e": -0.7, "Löwdin_charge_e": -0.47, "Br–Zr": {"length_Å": 2.812, "ICOHP_eV": -2.62, "ICOBI": 0.48}}], "lowest_and_highest_added_atom_over_the_starting_top_Å": [0.48, 0.73], "mean_distance_to_the_nearest_like_added_atom_Å": {"Br": 4.13}, "the_surface's_atoms": [{"atoms": "3 Zr, bonded to 1 Br of the added atoms", "rise_Å": 0.03, "Bader_charge_e": [2.66, 2.64], "change_of_Löwdin_charge_e": -0.04, "back_bonds_an_atom": {"before": 6.3, "kept": 5.7, "lost_in_the_exchange": 0.7}, "kept_back_bonds": {"to": "O", "length_Å": [2.129, 2.136], "ICOHP_eV": [-4.44, -4.34], "ICOBI": [0.59, 0.576]}}], "broken_back_bonds_in_the_cell": 0}, "levels_eV": {"about": "The edges are the highest filled and lowest empty levels on the mesh, from the vacuum over the top face. The whole slab's are often states of its untreated back, so the upper half's take only levels with a third or more of their weight above about the starting slab's middle, and can jump by 1 eV or more as a level crosses that share. They are a thin slab's, which may be surface states, and aren't the bulk's ionisation energy or electron affinity.", "edges": {"r²SCAN+rVV10": {"before": {"whole_slab": [-7.09, -2.69], "upper_half": [-7.09, -2.69]}, "after": {"whole_slab": [-7.09, -3.29], "upper_half": [-7.09, -3.29]}}, "HSE06": {"before": {"whole_slab": [-7.84, -2.32], "upper_half": [-7.84, -2.32]}, "after": {"whole_slab": [-7.62, -2.92], "upper_half": [-7.62, -2.92]}}}, "rise_of_the_vacuum_level_over_the_held_atoms'_potential": {"r²SCAN+rVV10": 0.62, "RPBE": 0.62, "rev-vdW-DF2": 0.57, "HSE06": 0.61}}, "other_structures": {"others_that_r²SCAN+rVV10_relaxed_to_within_0.01_to_0.2_eV_a_cell": 7, "some_with_other_sites_or_bonds (which needn't be the next lowest)": [{"r²SCAN+rVV10_energy_above_this_one_eV_a_cell": 0.01, "added_atoms": "2 Br bonded to 1 Zr. Broken bonds of the surface's own: 0."}, {"r²SCAN+rVV10_energy_above_this_one_eV_a_cell": 0.06, "added_atoms": "2 Br bonded to 2 Zr. Broken bonds of the surface's own: 0."}, {"r²SCAN+rVV10_energy_above_this_one_eV_a_cell": 0.32, "added_atoms": "1 Br bonded to 1 Zr; 1 Br bonded to 2 Zr. Broken bonds of the surface's own: 1."}]}, "structure": {"about": "Relaxed in r²SCAN+rVV10, in Cartesian Å, and without its 76 deepest atoms.", "cell": [[10.255, 0.0, 0.0], [0.0, 10.464, 0.0], [0.0, 0.0, 31.0]], "added": ["Br 10.09 1.34 14.28", "Br 3.09 9.28 14.03"], "others": ["H 8.03 9.03 13.99", "H 2.42 1.57 13.73", "H 8.65 3.21 13.63", "H 6.95 5.80 13.24", "H 0.90 9.85 13.12", "O 8.14 3.82 13.07", "O 8.18 9.07 13.04", "O 2.81 1.77 12.86", "O 7.57 6.45 12.86", "O 7.31 1.25 12.80", "H 6.64 0.51 12.77", "O 2.66 6.47 12.76", "O 5.47 4.29 12.52", "O 0.54 4.31 12.31", "O 0.61 9.55 12.24", "O 5.67 9.64 12.20", "Zr 8.99 0.25 11.94", "Zr 3.98 0.18 11.87", "Zr 9.10 5.30 11.86", "Zr 4.01 5.45 11.79", "Zr 6.69 2.97 11.67", "Zr 1.77 7.86 11.61", "Zr 6.86 8.12 11.59", "Zr 1.52 2.83 11.53", "O 0.03 6.89 11.29", "O 5.12 1.71 11.22", "O 5.21 6.93 11.20", "O 10.24 1.62 11.11", "O 3.27 9.13 10.65", "O 3.15 3.92 10.63", "O 8.42 9.22 10.56", "O 8.33 3.96 10.50", "O 2.80 1.21 10.27", "O 7.97 6.51 10.26", "O 7.91 1.27 10.25", "O 2.84 6.50 10.18", "O 5.92 3.68 9.76", "O 0.95 8.70 9.67", "O 6.08 8.77 9.64", "O 0.85 3.52 9.60"]}, "beyond_DFT": {"method": "The RPA is exact exchange and the random-phase approximation's correlation on PBEsol's orbitals, in our DFT code, as single points without spin on the r²SCAN+rVV10 structures, and rSE adds renormalised single excitations. The slabs have one shifted k-point, or 2×2 where that needed a large correction, and 10 Å or more of vacuum, and the response a cutoff of 200 eV, with our DFT code's own corrections for the mesh and that cutoff. A 2×2 mesh moved three such energies by at most 2%, and six with large corrections by 1 to 22% (about 0.02 eV at most). 400 eV moved three on Si(100) by about 1%. These values haven't been checked against measurements.", "k_mesh": "1×1", "reaction": "OH(surface) + HBr(g) → Br(surface) + H₂O(g)", "mean_from_the_starting_surface_eV": {"RPA": 0.0, "RPA+rSE": 0.06}, "doubts": ["rSE may overbind on a metal with an empty d shell: against 13 measured adsorptions on TiO₂ it did so by a mean 29% (0.23 eV), where the plain RPA erred by 8%."]}, "run_times": ["r²SCAN+rVV10 relaxation of the starting surface in our DFT code, with other functionals' single points (120 atoms): 1,897 s on 16 vCPUs (Intel Xeon).", "r²SCAN+rVV10 relaxations of a gas in our DFT code, with other functionals' single points, 5 runs (2 to 3 atoms): 29 to 800 s each on 8 vCPUs (AMD EPYC).", "relaxations with the treatment undone, on the learned potential PET-MAD-S (1.6): 159 s on 16 vCPUs (Intel Xeon 6975P-C).", "HSE06 single points in our DFT code, from r²SCAN+rVV10's states (120 atoms): 1,622 s on 32 vCPUs (AMD EPYC 9755).", "basin hopping on the learned potentials PET-MAD-XS and PET-MAD-S (1.6), 2 runs (118 atoms): 1,307 to 1,360 s each on 16 vCPUs (AMD EPYC).", "r²SCAN+rVV10 relaxations of a coverage's candidates in our DFT code, with other functionals' single points, 2 runs (118 atoms): 868 to 3,410 s each on 16 vCPUs (AMD EPYC, Intel Xeon 6975P-C).", "relaxations with a learned potential, and not DFT, 2 runs (118 atoms): 1 to 2 s each on one shared H100.", "a look for atoms to remove, on the learned potential PET-MAD-S (1.6): 1 s on 16 vCPUs (Intel Xeon 6975P-C).", "HSE06 single points in our DFT code, from r²SCAN+rVV10's states (118 atoms): 51 s on one H100.", "the RPA on PBEsol's orbitals, in our DFT code, 3 runs (3 to 120 atoms): 14 to 50 s each on one H100.", "the RPA on PBEsol's orbitals, in our DFT code (2 atoms): 13 s on one H200."]}